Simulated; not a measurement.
{"formula": "CeCl2F4", "space_group": "P2/m", "property": "magnetic ground state among collinear orders", "method": {"name": "r²SCAN+rVV10", "program": "dft", "known_error": "On compounds of Ce, Yb and the actinides in our tests, it told rightly whether a magnet has a net moment or is an antiferromagnet in 29 of 41, and gave moments to 30 of 43 that have no magnetic order. Its competing phases and elements may have used any of our builds. Put on one zero, their energies agreed within 0.13 meV per atom in nine of ten, but about one magnetic run in fifty ended in another state."}, "notes": ["The moments are spins alone, and a site's is that within a sphere whose radius is about 0.4 of its atom's shortest bond.", "The polarisation is averaged over about 0.1 eV.", "r²SCAN leaves the 4f electron of trivalent Ce at the Fermi level, which can make an insulator a metal. A partly filled 4f shell has several states in r²SCAN, and a calculation can end in one that is up to 0.1 eV per atom above the lowest.", "Without a U, r²SCAN+rVV10 can turn an insulating oxide or halide with moments into a metal.", "r²SCAN+rVV10 can give a metal moments that are too large, or that the real one lacks, and can choose the wrong order."], "caution": "Some of these results are doubtful; see the notes after them.", "values": {"magnetic_order": "ferrimagnetic", "kind_of_order_is_decided_in_this_method": false, "net_moment_μB_per_formula_unit": 0.0, "site_moments_μB": {"Ce": 0.08}, "spin_polarisation_at_fermi_level_percent": 83, "whole_band_gap_of_the_insulating_spin_eV": 0.28, "list_of_orders": [{"order": "weak moments", "energy_meV_per_magnetic_atom": 0}, {"order": "no moments", "energy_meV_per_magnetic_atom": 3.3}]}, "structure": {"cell": {"a": 3.853, "b": 3.808, "c": 9.533, "beta": 98.68}, "sites": [["Ce", "1a", 0, 0, 0], ["Cl", "2m", 0.1359, 0, 0.5973], ["F", "2m", 0.4531, 0, 0.8701], ["F", "2n", 0.0474, 0.5, 0.1304]], "relaxed_in": "r²SCAN+rVV10", "starting_structure": "a calculated one from the Alexandria database"}, "ground_state": {"method": "r²SCAN+rVV10", "program": "dft", "energy_above_hull_meV_per_atom": 75}, "notes_on_the_results": {"notes": ["By their coarse meshes of k-points, the list's energies can be several meV off.", "The crystal's relaxation began in space group P-1 with 7 atoms in the primitive cell, and ended within 0.03 Å of the higher symmetry of space group P2/m.", "The magnetic order is undecided, since the lowest states are too close to rank with confidence. The values are for one of them. The sites' moments are cancelled by an opposed spin that is spread over the other atoms and between them.", "This is the lowest state found from two collinear starts. The list's distances and energies, per Ce, are from rougher runs with fewer k-points, on the structure relaxed from parallel spins. With the two compared states relaxed and with the full k-points, the best other state whose large spins aren't parallel, which has no moments, lies 2.9 meV per Ce higher.", "It is a half-metal, with its gap in the spin of the negative moments. The polarisation's average reaches an edge of that gap, so the polarisation isn't a half-metal's 100% in the other spin, and the crystal may only be near one."]}}